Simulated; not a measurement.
{"title": "On HfF₄(100) with one added HfF₄ unit, one Hf atom takes 2 Br in exchange for the surface's halide", "sort": "ligand exchange", "process": "A model of a step in thermal atomic layer etching. Materials and reagents are varied systematically, so this pair needn't be a known or workable etch.", "surface": "HfF₄(100) with one added HfF₄ unit. The reacting atom is the added Hf. As prepared it has 6 F as neighbours, of which 2 F are terminal. But the starting surface here is a rebuilt form that a search found, 0.09 eV below the prepared one in r²SCAN+rVV10, in which the Hf atom has 6 F as neighbours.", "notation": "Each energy is that of its equation's right side less the left, so it's negative where energy is released. What isn't in square brackets is a gas.", "series": [{"series": "On fluorides and fluorinated surfaces, a metal atom takes 2 Br in exchange for the surface's halide", "what_changes": "the surface", "here": "HfF₄(100) with one added HfF₄ unit"}, {"series": "On surfaces of HfF₄, a metal atom takes 2 Br in exchange for the surface's halide", "what_changes": "the face or the site", "here": "HfF₄(100) with one added HfF₄ unit"}, {"series": "On HfF₄(100) with one added HfF₄ unit, one Hf atom takes 2 of an anionic ligand in exchange for the surface's halide", "what_changes": "the ligand", "here": "Br"}, {"series": "On HfF₄(100) with one added HfF₄ unit, one Hf atom takes one Br after another", "what_changes": "their number", "here": 2}], "method": {"slab": "The slab was cut from the crystal, at r²SCAN+rVV10's lattice, as a stoichiometric and nonpolar one whose ending the learned potential PET-MAD chose. Both its sides were relaxed in r²SCAN+rVV10 before its lowest atoms were held. One formula unit was then put on top, in the lowest place that the potential found, as a model of a rough surface. A search with that potential then led to a lower form of its top, which DFT confirmed and relaxed. For this record DFT relaxed all but the 54 held atoms of the slab's 165 (Hf₃₃F₁₃₂), in a periodic cell of 12.51 by 12.51 Å at 104° (1.52 nm²) that is 35 Å high.", "dft": "Plane-wave PAW DFT in our DFT code, with a cutoff of 570 eV (around which the plane waves fade out), the Γ point alone, Gaussian smearing of 0.02 eV and a dipole correction. Each gas is one molecule in a box, at the same cutoff. Structures were converged on r²SCAN+rVV10's own forces, to 0.03 eV/Å unless a doubt says otherwise, by our optimiser, in which a learned potential only chooses the next point. Each energy is then a single point with a search for lower electronic states, magnetic ones included. The values in HSE06-D3(BJ), rev-vdW-DF2, RPBE and ωB97M-V are such single points on r²SCAN+rVV10's structures, and not those methods' own minima or saddles. RPBE has no dispersion term, so can put a state that dispersion binds, as it does a large adsorbed molecule, far too high.", "search": "Each changed surface was searched with the potential PET-MAD-S 1.6, learned from r²SCAN without spin, with D3(BJ) added, in 144 to 480 relaxations from random starts, short hot dynamics, ligands placed anew and hops of anions. Only forms in which every ligand is whole and bonded to the reacting atom, and no other metal atom has moved by over 1.6 Å, were counted. Those counts include a deeper search, from new starts and with more moves of anions, for the surface with 2 Br on its Hf atom and 2 F fewer and the surface without its Hf atom and 4 F. The vacancy was also searched without the limit on moves, which gained 0.1 eV at most. More starts were then made from these states' forms and their relatives' (with other ligands, or more or fewer, on this slab or a like one), and most were first relaxed and ranked with a second learned potential. Such a start led DFT to the given form of [the starting surface] and [the surface with 1 Br on its Hf atom and 1 F fewer]. This record's counts and times leave out that ranking, and the starts that weren't kept. Molecules' shapes and spins were searched with the learned potential OrbMol-v2. DFT relaxed the lowest one or few of each, and its own lowest is given. A lower form may exist.", "crystal": "The bulk crystal is HfF₄ in the space group C2/c, relaxed in r²SCAN+rVV10, with a 3×3×4 mesh of k-points."}, "known_errors": ["This sort missed our check against the temperatures at which chlorosilanes and TiCl₄ begin to etch fluoride powders, which tests only an order. Over 17 cases, the energy of an atom's whole removal from one flat face in r²SCAN+rVV10 put 28 of 38 like pairs (74%) in the measured order, where the mark was 75% and chance gives 50%. Those cases rest on seven slabs, and no other ligand or sort of surface was tested.", "A search with twice the effort and another seed led DFT to a form of one of the changed surfaces over 0.1 eV lower in 11 of 46 repeated cases (by up to 1.33 eV). Those repeats were made without any deeper search. On halides, slabs with 1.5 to 2.1 times the atoms changed 12 cases' energies by 0.076 eV on average (2.1% of their mean size), and by at most 0.22. VASP, on the same structures and where it found the same total moments, changed 26 cases' energies by 0.035 eV on average (1.3% of their mean size), and by at most 0.18. A finer k-mesh changed 24 cases' energies by 0.007 eV on average (0.2% of their mean size), and by at most 0.08.", "With two or more ligands on the atom, one search alone can miss a far lower form. ", "Molecules and crystals passed our check of the changes between like cases, against measured or tabulated enthalpies, which include the vibrations that these energies lack. r²SCAN+rVV10's mean errors, with their shares of the enthalpies' mean size, were 0.17 eV (5%) for 19 sublimations of halides, 0.10 eV (9%) for 13 gaseous dimers and adducts, 0.31 eV (33%) for 9 gas reactions that each exchange two to four F for Cl (half of it from InF₃ alone) and 0.33 eV (35%) for 4 reactions that form gaseous acetylacetonates. In the first two groups its values mostly lie above the enthalpies. On r²SCAN+rVV10's structures the four shares were 4, 8, 50 and 52% in HSE06-D3(BJ); 11, 10, 39 and 46% in rev-vdW-DF2; 43, 42, 41 and 53% in RPBE; 4, 5, 35 and 24% in ωB97M-V.", "Energies are electronic ones, extrapolated to no smearing, with no zero-point, thermal or entropy terms and no spin–orbit coupling. They hold for this slab and coverage, and the slab's size wasn't varied for this case.", "These are differences between minima. No barrier was calculated, nor any decomposition of the ligands, and each gas is the one written molecule, though some would condense or form larger ones."], "values": [{"quantity": "energy to take up the last ligand from its acid", "definition": "[the surface with 1 Br on its Hf atom and 1 F fewer] + HBr → [the surface with 2 Br on its Hf atom and 2 F fewer] + HF", "eV": {"r²SCAN+rVV10": 0.4, "HSE06-D3(BJ)": 0.02, "rev-vdW-DF2": 0.16, "RPBE": -0.26, "ωB97M-V": 0.39}, "agreement": "The 4 methods with dispersion agree on the sign, and span 0.38 eV, or 95% of r²SCAN+rVV10's value. RPBE, without dispersion, has the opposite sign to r²SCAN+rVV10."}, {"quantity": "energy for the atom to leave with its ligands", "definition": "[the surface with 2 Br on its Hf atom and 2 F fewer] → [the surface without its Hf atom and 4 F] + HfF₂Br₂", "eV": {"r²SCAN+rVV10": 1.94, "HSE06-D3(BJ)": 1.68, "rev-vdW-DF2": 1.28, "RPBE": -0.39, "ωB97M-V": 2.01}, "agreement": "The 4 methods with dispersion agree on the sign, and span 0.73 eV, or 38% of r²SCAN+rVV10's value. RPBE, without dispersion, has the opposite sign to r²SCAN+rVV10."}, {"quantity": "energy for the atom to leave as its plain halide", "definition": "[the starting surface] → [the surface without its Hf atom and 4 F] + HfF₄", "eV": {"r²SCAN+rVV10": 2.21, "HSE06-D3(BJ)": 1.61, "rev-vdW-DF2": 1.27, "RPBE": -0.78, "ωB97M-V": 2.27}, "agreement": "The 4 methods with dispersion agree on the sign, and span 1.00 eV, or 45% of r²SCAN+rVV10's value. RPBE, without dispersion, has the opposite sign to r²SCAN+rVV10."}, {"quantity": "energy of the whole removal from this site", "definition": "[the starting surface] + 2 HBr → [the surface without its Hf atom and 4 F] + HfF₂Br₂ + 2 HF", "eV": {"r²SCAN+rVV10": 2.57, "HSE06-D3(BJ)": 1.82, "rev-vdW-DF2": 1.71, "RPBE": -0.34, "ωB97M-V": 2.63}, "agreement": "The 4 methods with dispersion agree on the sign, and span 0.92 eV, or 36% of r²SCAN+rVV10's value. RPBE, without dispersion, has the opposite sign to r²SCAN+rVV10."}, {"quantity": "energy of the whole removal from the bulk crystal", "definition": "[one Hf atom's share of the bulk crystal] + 2 HBr → HfF₂Br₂ + 2 HF", "eV": {"r²SCAN+rVV10": 3.09, "HSE06-D3(BJ)": 2.6, "rev-vdW-DF2": 2.42, "RPBE": 0.93, "ωB97M-V": 3.14}, "agreement": "The 4 methods with dispersion agree on the sign, and span 0.72 eV, or 23% of r²SCAN+rVV10's value. RPBE, without dispersion, has the same sign as r²SCAN+rVV10."}, {"quantity": "energy to take up the last ligand from another reagent", "definition": "[the surface with 1 Br on its Hf atom and 1 F fewer] + SiBr₄ → [the surface with 2 Br on its Hf atom and 2 F fewer] + SiFBr₃", "eV": {"r²SCAN+rVV10": -0.14, "HSE06-D3(BJ)": -0.38, "rev-vdW-DF2": -0.32, "RPBE": -0.72, "ωB97M-V": -0.14}, "agreement": "The 4 methods with dispersion agree on the sign, and span 0.24 eV, or 171% of r²SCAN+rVV10's value. RPBE, without dispersion, has the same sign as r²SCAN+rVV10."}, {"quantity": "energy of the whole removal from this site by that reagent", "definition": "[the starting surface] + 2 SiBr₄ → [the surface without its Hf atom and 4 F] + HfF₂Br₂ + 2 SiFBr₃", "eV": {"r²SCAN+rVV10": 1.48, "HSE06-D3(BJ)": 1.01, "rev-vdW-DF2": 0.75, "RPBE": -1.25, "ωB97M-V": 1.56}, "agreement": "The 4 methods with dispersion agree on the sign, and span 0.81 eV, or 55% of r²SCAN+rVV10's value. RPBE, without dispersion, has the opposite sign to r²SCAN+rVV10."}], "notes": ["HSE06-D3(BJ), rev-vdW-DF2 and above all RPBE put the prepared surface below the rebuilt one, which shifts their values wherever only one side is rebuilt."], "states": {"about": "All of these are r²SCAN+rVV10's, unless a key names another method. An atom's number is its place in the cell, and a bonded neighbour is any atom within about 1.3 times the sum of the covalent radii. A slab's gap and edges are those of the whole thin slab at its k-points, surface states and underside included, so they aren't the material's own. Where a molecule has no bound empty level, its LUMO is a state of its box. The dipole is the whole cell's, and is positive where its positive end is on top. Numbers differ from state to state. Positions are those of the reacting atom, its ligands and their bonded neighbours, or of the atoms around a vacancy, with the vacuum along +z.", "each": [{"state": "the starting surface", "formula": "Hf₃₃F₁₃₂", "other_starts_relaxed_by_dft_lie_higher_by_eV": [0.09], "bonded_neighbours_Å": {"Hf161": "F165 1.88, F150 1.98, F163 2.03, F162 2.05, F144 2.06, F164 2.07"}, "bonds_that_tie_it_to_the_surface_Å": {"Hf161": [1.98, 2.03, 2.05, 2.06, 2.07]}, "bader_charges_e": {"Hf161": 2.91}, "gap_eV": {"r²SCAN+rVV10": 5.83, "HSE06-D3(BJ)": 7.43}, "band_edges_from_the_vacuum_eV": {"r²SCAN+rVV10": {"highest_filled": -10.15, "lowest_empty": -4.32}, "HSE06-D3(BJ)": {"highest_filled": -11.32, "lowest_empty": -3.89}}, "dipole_e_Å": 0.37, "positions_Å": "F144 2.66 -0.51 17.29; F150 2.11 -2.61 18.68; Hf161 2.89 -0.89 19.29; F162 3.44 1.08 19.09; F163 0.98 -0.21 19.30; F164 4.79 -1.47 18.71; F165 3.14 -1.11 21.14"}, {"state": "the surface with 1 Br on its Hf atom and 1 F fewer", "formula": "Hf₃₃BrF₁₃₁", "other_starts_relaxed_by_dft_lie_higher_by_eV": [0.13, 0.15, 0.31, 0.32], "bonded_neighbours_Å": {"Hf161": "F150 1.98, F163 2.03, F144 2.05, F162 2.05, F164 2.07, Br165 2.46"}, "bonds_that_tie_it_to_the_surface_Å": {"Hf161": [1.98, 2.03, 2.05, 2.05, 2.07]}, "ligands'_bonds_to_metal_atoms_Å": ["Br: Br165–Hf161 2.46"], "rise_from_its_starting_place_Å": 0.01, "bader_charges_e": {"Hf161": 2.79, "Br165": -0.56}, "gap_eV": {"r²SCAN+rVV10": 4.57, "HSE06-D3(BJ)": 5.56}, "dipole_e_Å": 0.44}, {"state": "the surface with 2 Br on its Hf atom and 2 F fewer", "formula": "Hf₃₃Br₂F₁₃₀", "other_starts_relaxed_by_dft_lie_higher_by_eV": [0.03, 0.06, 0.2], "bonded_neighbours_Å": {"Hf160": "F161 1.88, F162 2.05, F149 2.08, F143 2.17, Br165 2.46, Br164 2.74"}, "bonds_that_tie_it_to_the_surface_Å": {"Hf160": [2.05, 2.08, 2.17]}, "ligands'_bonds_to_metal_atoms_Å": ["Br: Br164–Hf29 2.69, Br164–Hf160 2.74", "Br: Br165–Hf160 2.46"], "rise_from_its_starting_place_Å": 0.59, "bader_charges_e": {"Hf160": 2.69, "Br164": -0.58, "Br165": -0.54, "sum over the ligands": -1.12}, "gap_eV": {"r²SCAN+rVV10": 3.5, "HSE06-D3(BJ)": 4.48}, "band_edges_from_the_vacuum_eV": {"r²SCAN+rVV10": {"highest_filled": -8.25, "lowest_empty": -4.75}, "HSE06-D3(BJ)": {"highest_filled": -8.81, "lowest_empty": -4.33}}, "dipole_e_Å": 0.04, "positions_Å": "Hf29 5.77 -1.94 16.92; F143 3.27 0.61 18.49; F149 2.24 -2.14 18.24; Hf160 2.68 -0.95 19.88; F161 3.24 0.32 21.15; F162 0.88 -0.12 19.36; Br164 5.26 -1.80 19.56; Br165 1.84 -2.62 21.47"}, {"state": "HBr", "formula": "HBr", "bonded_neighbours_Å": {"H1": "Br2 1.42"}, "bader_charges_e": {"H1": 0.13, "Br2": -0.13}}, {"state": "HF", "formula": "HF", "bonded_neighbours_Å": {"H1": "F2 0.92"}, "bader_charges_e": {"H1": 0.72, "F2": -0.72}}, {"state": "the surface without its Hf atom and 4 F", "formula": "Hf₃₂F₁₂₈", "other_starts_relaxed_by_dft_lie_higher_by_eV": [0.29], "bonded_neighbours_Å": {"F144": "Hf24 1.88", "F149": "Hf32 1.87", "F160": "Hf29 1.87", "Hf24": "F144 1.88, F145 1.91, F123 2.11, F118 2.12, F132 2.16, F117 2.19, F133 2.23", "Hf25": "F143 1.87, F133 2.01, F119 2.02, F110 2.02, F124 2.04, F116 2.11", "Hf32": "F149 1.87, F111 2.06, F138 2.06, F135 2.07, F115 2.09, F140 2.13, F137 2.18", "Hf27": "8 F at 2.06 to 2.13"}, "gap_eV": {"r²SCAN+rVV10": 6.04, "HSE06-D3(BJ)": 7.61}, "dipole_e_Å": 0.0, "positions_Å": "Hf24 2.93 2.69 17.87; Hf25 -0.49 0.46 17.83; Hf27 2.47 -0.37 15.09; Hf32 2.19 -4.04 16.97; F144 3.65 1.93 19.43; F149 2.15 -3.84 18.83; F160 5.85 -2.02 18.85"}, {"state": "HfF₂Br₂", "formula": "HfBr₂F₂", "bonded_neighbours_Å": {"Hf1": "F2 1.87, F3 1.87, Br5 2.46, Br4 2.46"}, "bader_charges_e": {"Hf1": 2.52, "F2": -0.68, "F3": -0.68, "Br4": -0.58, "Br5": -0.58}, "homo_lumo_gap_eV": {"r²SCAN+rVV10": 5.67, "HSE06-D3(BJ)": 6.49}, "positions_Å": "Hf1 7.54 7.58 7.43; F2 6.22 6.83 6.33; F3 7.20 9.42 7.55; Br4 7.40 6.57 9.67; Br5 9.75 7.23 6.41"}, {"state": "HfF₄", "formula": "HfF₄", "bonded_neighbours_Å": {"Hf1": "F5 1.89, F2 1.89, F4 1.89, F3 1.89"}, "bader_charges_e": {"Hf1": 2.78, "F5": -0.69}}, {"state": "SiBr₄", "formula": "SiBr₄", "bonded_neighbours_Å": {"Si1": "Br4 2.19, Br3 2.19, Br5 2.19, Br2 2.19"}, "bader_charges_e": {"Si1": 2.72, "Br5": -0.68}}, {"state": "SiFBr₃", "formula": "SiBr₃F", "bonded_neighbours_Å": {"Si1": "F2 1.58, Br3 2.18, Br4 2.18, Br5 2.18"}, "bader_charges_e": {"Si1": 2.94, "F2": -0.86, "Br5": -0.69}}]}, "run_times": ["r²SCAN+rVV10 relaxation in our DFT code, with the learned potential PET-MAD choosing the steps, 15 runs (160 to 165 atoms): 85 to 363 s each on 16 vCPUs (AMD EPYC, AMD EPYC 9755, Intel Xeon).", "r²SCAN+rVV10 single point in our DFT code, with a search for lower electronic states, 15 runs (160 to 165 atoms): 184 to 619 s each on 16 vCPUs (AMD EPYC, AMD EPYC 9755, Intel Xeon).", "search for low forms with the learned potential PET-MAD and D3(BJ), 7 runs (160 to 165 atoms): 1,735 to 6,063 s each on 16 vCPUs (AMD EPYC, Intel Xeon).", "search for low forms with the learned potential PET-MAD and D3(BJ) (165 atoms): 3,298 s on 32 vCPUs (AMD EPYC).", "rev-vdW-DF2 single point in our DFT code, with a search for lower electronic states, 5 runs (160 to 165 atoms): 113 to 205 s each on 16 vCPUs (AMD EPYC, AMD EPYC 9755, Intel Xeon).", "RPBE single point in our DFT code, with a search for lower electronic states, 5 runs (160 to 165 atoms): 76 to 244 s each on 16 vCPUs (AMD EPYC, AMD EPYC 9755).", "HSE06-D3(BJ) single point in our DFT code, with a search for lower electronic states, 3 runs (165 atoms): 26 to 33 s each on one H100.", "ωB97M-V single point in our DFT code, with a search for lower electronic states, 3 runs (165 atoms): 86 to 109 s each on one H100.", "search for a molecule's low forms with the learned potential OrbMol-v2, 6 runs (2 to 5 atoms): 9 to 16 s each on 8 vCPUs (AMD EPYC, Intel Xeon).", "r²SCAN+rVV10 relaxation of a molecule in our DFT code, with the learned potential OrbMol-v2 choosing the steps, 6 runs (2 to 5 atoms): 12 to 38 s each on 16 vCPUs (AMD EPYC, Intel Xeon).", "r²SCAN+rVV10 single point of a molecule in our DFT code, with a search for lower electronic states, 6 runs (2 to 5 atoms): 32 to 57 s each on 8 vCPUs (AMD EPYC).", "rev-vdW-DF2 single point of a molecule in our DFT code, with a search for lower electronic states, 6 runs (2 to 5 atoms): 18 to 74 s each on 8 vCPUs (AMD EPYC, Intel Xeon).", "RPBE single point of a molecule in our DFT code, with a search for lower electronic states, 6 runs (2 to 5 atoms): 9 to 40 s each on 8 vCPUs (AMD EPYC, Intel Xeon).", "HSE06-D3(BJ) single point of a molecule in our DFT code, with a search for lower electronic states, 2 runs (2 atoms): 19 to 21 s each on 8 vCPUs (AMD EPYC).", "ωB97M-V single point of a molecule in our DFT code, with a search for lower electronic states, 2 runs (2 atoms): 59 to 66 s each on 8 vCPUs (AMD EPYC).", "HSE06-D3(BJ) single point in our DFT code, with a search for lower electronic states, 2 runs (160 atoms): 26 to 27 s each on one H200.", "ωB97M-V single point in our DFT code, with a search for lower electronic states, 2 runs (160 atoms): 71 to 72 s each on one H200.", "HSE06-D3(BJ) single point of a molecule in our DFT code, with a search for lower electronic states (5 atoms): 83 s on 16 vCPUs (Intel Xeon).", "ωB97M-V single point of a molecule in our DFT code, with a search for lower electronic states (5 atoms): 133 s on 16 vCPUs (AMD EPYC 9755).", "HSE06-D3(BJ) single point of a molecule in our DFT code, with a search for lower electronic states, 3 runs (5 atoms): 11 s each on one H200.", "ωB97M-V single point of a molecule in our DFT code, with a search for lower electronic states, 2 runs (5 atoms): 17 s each on one H100.", "ωB97M-V single point of a molecule in our DFT code, with a search for lower electronic states (5 atoms): 17 s on one H200.", "r²SCAN+rVV10 single point of the bulk crystal in our DFT code, with a search for lower electronic states (30 atoms): 32 s on 16 vCPUs (AMD EPYC).", "rev-vdW-DF2 single point of the bulk crystal in our DFT code, with a search for lower electronic states (30 atoms): 13 s on 16 vCPUs (AMD EPYC).", "RPBE single point of the bulk crystal in our DFT code, with a search for lower electronic states (30 atoms): 12 s on 16 vCPUs (AMD EPYC).", "HSE06-D3(BJ) single point of the bulk crystal in our DFT code, with a search for lower electronic states (30 atoms): 26 s on one H200.", "ωB97M-V single point of the bulk crystal in our DFT code, with a search for lower electronic states (30 atoms): 43 s on one H200."]}